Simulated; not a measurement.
{"formula": "Ag3AsO4", "space_group": "C2/c", "property": "band gap under pressure", "method": {"name": "r²SCAN, from cells of slightly less and more volume with the shape and atoms relaxed, at 0 K", "program": "dft", "known_error": "In our tests of r²SCAN on nine mostly stiff crystals without moments, the gap's dE/d ln V was on average 1.0 eV from the measured one and its dE/dP 7 meV per GPa, though a soft crystal's error per GPa can be many times that."}, "notes": ["The remaining notes are on the crystal's structure and ground state.", "r²SCAN puts Cu's and Ag's filled d levels too high, so such a compound's gap is typically 0.8 to 1.5 eV too narrow, and can close."], "structure": {"cell": {"a": 10.14, "b": 4.985, "c": 10.296, "beta": 115.47}, "sites": [["Ag", "4a", 0, 0, 0], ["Ag", "8f", 0.2348, 0.4473, 0.0924], ["As", "4e", 0, 0.5202, 0.25], ["O", "8f", 0.0897, 0.3252, 0.3973], ["O", "8f", 0.1214, 0.2841, 0.7195]], "relaxed_in": "r²SCAN", "starting_structure": "a guess, made by putting other elements into another crystal's structure, and relaxing or resizing it with learned potentials"}, "values": {"gap_slope_with_pressure_meV_per_GPa": -22.6, "gap_slope_with_log_volume_eV": 1.5, "least_direct_gap_slope_with_log_volume_eV": -1.07, "hydrostatic_bulk_modulus_GPa": 66.3}, "ground_state": {"method": "r²SCAN", "program": "dft", "energy_above_hull_meV_per_atom": 0, "band_gap_eV": 0.37, "magnetic_order": "none"}, "notes_on_the_results": {"notes": ["With 1% less and more volume (steps of 0.01 in ln V), and the shape and atoms relaxed, the pressure changes by +0.68 and −0.65 GPa, which is a bulk modulus of 66.3 GPa. Each 1% of volume changes a by 0.93%, b by 0.13% and c by 0.11%, and the angles too.", "The r²SCAN gap changes by −15 meV when squeezed and by +15 meV when stretched, so dE/d ln V is 1.50 eV and dE/dP is −22.6 meV per GPa.", "The least direct gap changes by +11 meV when squeezed and by −10 meV when stretched, so its dE/d ln V is −1.07 eV and its dE/dP is 16.1 meV per GPa."]}, "run_times": {"this_property": ["r²SCAN relaxation in a fixed cell, 7 runs (16 atoms, 192 k-points): from 10 s (1 step) to 32 s (6 steps) on 16 vCPUs (AMD EPYC), summing to 2.5 min.", "r²SCAN single point with band energies, 3 runs (16 atoms, 120 k-points, bands at 54 k-points): 9 to 11 s each on 16 vCPUs (AMD EPYC), summing to 30 s.", "Together these used 47 vCPU-minutes."]}}